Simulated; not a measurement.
{"formula": "VF4", "space_group": "Pmna", "property": "electric field gradients and quadrupole couplings", "method": {"name": "r²SCAN+U+rVV10 (U = 1 eV on V)", "program": "dft", "known_error": "In our tests on 74 crystals, none a known magnet or with a U, 83 quadrupole couplings lay typically 10% from the measured ones, but small ones can be far off, and in four salts with nearly degenerate d orbitals Fe's Mössbauer splittings were mostly 1.6 to 3 times too large."}, "notes": ["The gradients are for atoms at rest. Vzz is the tensor's principal value of largest size. A coupling is the size of eQVzz/h, for the isotope's tabulated quadrupole moment Q (Stone, IAEA, INDC(NDS)-0833, 2021). A site's number counts its element's sites in the structure's order.", "The gradients are those of the magnetic state, whose order, uneven filling of the orbitals or slight distortion can give a site a gradient or an asymmetry that the structure's symmetry forbids. Where it makes a site's atoms differ, the largest is given. An NQR line leaves out the hyperfine field of that order, which would split it.", "The remaining notes are on the crystal's structure and ground state.", "In our tests on five chlorides and bromides, the gap in r²SCAN with a U was up to 1.5 eV too narrow. We have tested no fluoride, whose gap may be several eV too narrow.", "r²SCAN+U+rVV10 can choose the wrong magnetic order, or give one to a crystal that really has none.", "A U can give moments to a compound with one d electron that really has none, as it does the metal SrVO₃, and VO₂, whose ions really pair."], "caution": "The crystal's structure or ground state is in some doubt; see the notes after the results.", "values": {"sites": {"V": {"Vzz_1e21_V_per_m2": -3.79, "asymmetry": 0.09, "Vzz_axis": "towards a neighbouring F", "isotope": "51V", "quadrupole_coupling_size_MHz": 4.76, "highest_NQR_line_MHz": 1.02}, "F1": {"Vzz_1e21_V_per_m2": 12.0, "asymmetry": 0.34}, "F2": {"Vzz_1e21_V_per_m2": 2.55, "asymmetry": 0.07}}}, "structure": {"cell": {"a": 5.511, "b": 4.808, "c": 4.572}, "sites": [["V", "2a", 0, 0, 0], ["F", "4g", 0.25, 0.1498, 0.25], ["F", "4h", 0, 0.3004, 0.7922]], "relaxed_in": "r²SCAN+U+rVV10 (U = 1 eV on V)", "starting_structure": "a calculated one from the Materials Project"}, "ground_state": {"method": "r²SCAN+U+rVV10", "program": "dft", "energy_above_hull_meV_per_atom": 11, "magnetic_order": "antiferromagnetic"}, "notes_on_the_results": {"notes": ["Among the atoms of V, Vzz lies along 2 different directions.", "By Löwdin's projections, V's d orbitals hold 2.93 electrons, and dxy + dx²−y² − (dxz + dyz)/2 − dz² is +0.48, with z along the axis of Vzz. These counts move charge from anions to cations, so they compare only between sites with like neighbours, and to about 0.03 electron. A positive imbalance makes Vzz more positive, but uneven p orbitals, which aren't counted, often outweigh it.", "The remaining notes are on the crystal's structure and ground state.", "The crystal lies 11 meV per atom above another structure of this formula, a measured one (COD 1539645) in space group P2_1/c.", "The electrons with a U may settle in several states, and this is the lowest that a search found in this cell."]}, "run_times": {"this_property": ["r²SCAN+U+rVV10 single point with electric field gradients (10 atoms, 300 k-points, spin-polarised): 20 s on 16 vCPUs (AMD EPYC).", "r²SCAN+U+rVV10 single point (10 atoms, 300 k-points, spin-polarised): 20 s on 16 vCPUs (AMD EPYC).", "Together these used 11 vCPU-minutes."]}}